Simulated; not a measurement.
{"formula": "PrPd2Si2", "space_group": "I4/mmm", "property": "relaxed structure and formation energy", "method": {"name": "r²SCAN", "program": "our DFT code", "known_error": "On compounds of trivalent lanthanides with 4f in the core in our tests, it missed measured volumes by 1.5% and five formation enthalpies by 0.1 eV per atom on average. Its competing phases and elements may have used one too. Put on one zero, their energies agreed within 0.13 meV per atom in nine of ten, but about one magnetic run in fifty ended in another state."}, "notes": ["A learned potential took the relaxation's first steps, and DFT finished it. No distortion of lower symmetry was looked for, except any that an order of spins or orbitals brings, so the crystal may be unstable against one.", "The hull is built from a list of measured and predicted phases of these elements, in the same method. Most of those were relaxed by a learned potential and then loosely by DFT, which in a few left the potential's cell as it was.", "The states at the Fermi level are averaged over about 0.1 eV.", "Our list of phases has no other structure of this formula, so none was compared.", "Pr is calculated as trivalent, with its 4f electrons held in the core, so their moment and levels are left out. Its PAW file is pslibrary's, regenerated with an added f projector that was set by agreement with VASP.", "Holding 4f in the core leaves false steps in formation energy from one lanthanide to the next. The energy above the hull mostly cancels these steps. A frozen 4f shell overstates the lanthanides' contraction. In our r²SCAN tests against measured cells, insulators' volumes were typically 2% too large with Pr or Nd and 1 to 2% too small with Dy to Tm, against 0.5% too large with Y, La or Lu."], "values": {"formation_energy_eV_per_atom": -0.964, "energy_above_hull_meV_per_atom": 0, "band_gap_eV": 0.0, "states_at_fermi_level_per_eV_per_atom": 0.43, "unenhanced_sommerfeld_coefficient_mJ_per_K2_per_mol_of_atoms": 1.0, "density_g_per_cm3": 7.61, "volume_Å3_per_atom": 17.89, "magnetic_order_without_4f_moments": "none", "dimensions_of_bonding": 3, "is_polar": false, "nearest_neighbours_Å": {"Si–Si": 2.4, "Pd–Si": 2.48, "Pr–Si": 3.23}, "neighbours": {"Pr": "8 Si at 3.23 Å and 8 Pd at 3.27 Å [2 more Si at 3.77 Å]", "Pd": "4 Si at 2.48 Å, 4 Pd at 3.00 Å and 4 Pr at 3.27 Å", "Si": "1 Si at 2.40 Å, 4 Pd at 2.48 Å and 4 Pr at 3.23 Å [1 more Pr at 3.77 Å]"}, "lowest_mixture_of_other_formulas": [{"formula": "Pr2Pd3Si3", "space_group": "Pmmn", "share_of_atoms": 0.457, "formation_energy_eV_per_atom": -0.969, "structure_is_by_analogy": true}, {"formula": "Pr2Pd3Si5", "space_group": "Ibam", "share_of_atoms": 0.286, "formation_energy_eV_per_atom": -0.851, "structure_is_by_analogy": true}, {"formula": "PrPd5Si3", "space_group": "Pnma", "share_of_atoms": 0.257, "formation_energy_eV_per_atom": -0.833, "structure_is_by_analogy": true}], "energy_above_that_mixture_meV_per_atom": -63}, "structure": {"cell": {"a": 4.245, "c": 9.927}, "sites": [["Pr", "2a", 0, 0, 0], ["Pd", "4d", 0, 0.5, 0.25], ["Si", "4e", 0, 0, 0.3793]], "relaxed_in": "r²SCAN", "before_relaxation": {"source": "a calculated one from the Materials Project", "space_group": "I4/mmm", "cell": {"a": 4.242, "c": 9.949}, "sites": [["Pr", "2a", 0, 0, 0], ["Pd", "4d", 0, 0.5, 0.25], ["Si", "4e", 0, 0, 0.38]]}}, "measured": ["The measured magnetic order is antiferromagnetic, at 2 K, by magnetisation and heat capacity, on a polycrystal (Anand et al., arXiv:0908.4011, 2009). The calculation holds the 4f electrons of Pr in the core, and so leaves out their moments.", "The measured Néel temperature is 3 K, from the heat capacity, on a polycrystal (Anand et al., arXiv:0908.4011, 2009). The calculation holds the 4f electrons of Pr in the core, and so leaves out their moments.", "The measured effective moment of the f ion is 3.59 μB, fitted above 50 K, from a Curie–Weiss fit, on a polycrystal (Anand et al., arXiv:0908.4011, 2009).", "A real order can be non-collinear, or repeat over a longer distance than any of the few arrangements that are calculated."], "notes_on_the_results": {"notes": ["The formation energy is relative to double hcp Pr, fcc Pd (ferromagnetic in r²SCAN, unlike the real metal; the moments lower it by about 10 meV per atom) and diamond Si.", "The relaxed crystal is itself among the listed phases, one from the Materials Project, and the Materials Project or the COD lists a sample in its space group.", "No lower state came from starting with parallel spins."]}, "run_times": {"relaxation_and_ground_state": ["The learned potential PET-OMat, first guess at the structure, which DFT may not use (5 atoms): 8 s on 4 vCPUs (AMD EPYC).", "Our DFT code, r²SCAN single point, 5 runs (5 atoms): from 6 s (128 k-points, spin-polarised) to 8 s (400 k-points, spin-polarised, light settings) on 4 vCPUs (AMD EPYC), summing to 36 s.", "Our DFT code, r²SCAN relaxation (5 atoms, 512 k-points, 5 steps): 12 s on 4 vCPUs (AMD EPYC).", "Our DFT code, r²SCAN single point with band energies (5 atoms, 512 k-points, bands at 210 k-points): 13 s on 4 vCPUs (AMD EPYC).", "Together these used 4.6 vCPU-minutes."]}}